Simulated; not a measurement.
{"formula": "Sc2Ta4Zn3C3", "space_group": "C2/c", "property": "plasma frequency and Fermi velocity", "method": {"name": "r²SCAN", "program": "The DFT code and BoltzTraP2 26.3.1", "known_error": "In our tests on 28 metals, its plasma frequencies missed the measured ones by 13% in the median and were mostly too high, most of all in the magnets Fe and FeSn, at 1.7 and 2.6 times the measured."}, "notes": ["BoltzTraP2 interpolated the bands from 1214 irreducible k-points. The sums over the Fermi surface are at 300 K, without spin–orbit coupling. The plasma frequency is Drude's, unscreened. All electrons are taken to have one mean free path λ, which isn't calculated. Correlations that make electrons heavier are left out."], "structure": {"cell": {"a": 9.482, "b": 5.474, "c": 14.144, "beta": 103.28}, "sites": [["Sc", "8f", 0.044, 0.0801, 0.8951], ["Ta", "8f", 0.1107, 0.4075, 0.0824], ["Ta", "8f", 0.2264, 0.4201, 0.4176], ["Zn", "4e", 0, 0.4397, 0.25], ["Zn", "8f", 0.2376, 0.1518, 0.2515], ["C", "4c", 0.25, 0.25, 0], ["C", "8f", 0.0844, 0.253, 0.5001]], "relaxed_in": "r²SCAN", "starting_structure": "a calculated one from the Open Quantum Materials Database"}, "values": {"plasma_frequency_eV": 2.42, "rms_fermi_velocity_1e5_m_per_s": 2.88, "resistivity_times_mean_free_path_1e-16_ohm_m2": 26.5, "lowest_plasma_frequency_eV": 2.13, "highest_plasma_frequency_eV": 2.84, "resistivity_times_mean_free_path_along_best_axis_1e-16_ohm_m2": 20.4, "resistivity_times_mean_free_path_along_worst_axis_1e-16_ohm_m2": 31.9}, "ground_state": {"method": "r²SCAN", "program": "dft", "energy_above_hull_meV_per_atom": 39, "magnetic_order": "none"}, "notes_on_the_results": {"notes": ["The plasma frequency is 2.84 eV at 17° from a, 2.24 along b and 2.13 at 17° from the normal to the ab plane, with a root mean square of 2.42. On their own k-mesh, these sums have 0.40 states per eV and atom at the Fermi level.", "The resistivity times λ is 20.4 × 10⁻¹⁶ Ω m² at 21° from a, 30.5 along b and 31.9 at 4° from [101], with a harmonic mean of 26.5."]}, "run_times": {"this_property": ["r²SCAN single point with band energies, 8 runs (24 atoms, 147 k-points): from 27 s (bands at 64 k-points) to 2.4 min (bands at 320 k-points) on 16 vCPUs (Intel Xeon), summing to 13 min.", "BoltzTraP2, band interpolation and Boltzmann transport, 4 runs (24 atoms, 8 bands): from 2 s (64 irreducible k-points) to 10 s (1,214 irreducible k-points) on 4 vCPUs (Intel Xeon), summing to 20 s.", "Together these used 3.6 vCPU-hours."]}}